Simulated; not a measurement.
{"reaction": "[AuCl(OH)(H₂O)₂]⁺ + 2 e⁻ ⇌ [AuCl(OH)]⁻ + 2 H₂O", "what": "Reduction of Au(III) with 1 × chloride, at a net charge of +1, to Au(I), with no proton", "ligand": {"name": "chloride", "as_a_neutral_molecule": "HCl", "SMILES_without_its_movable_protons,_and_with_its_donors_numbered": "[Cl-:1]"}, "about": "An equilibrium in water at 25 °C and infinite dilution, of the sort that decides what wet etches, cleans and polishes dissolve and keep in solution. A complex here has one central atom, and is given in its lowest form found, with whatever number of bound waters that has. Ions and ligands are crossed to fill series, so many of these species would really precipitate, polymerise or react further, or form too slowly to be seen, and none of that is considered.", "series": ["Reduction of M(III) with 1 × chloride, at a net charge of +1, to M(I), with no proton", "Reduction of Au(III) with 1 × L, at a net charge of +1, to Au(I), with no proton", "Reduction of Au(III) with n × chloride, at a net charge of +2 − n, to Au(I), with no proton", "Reduction of Au(III) with 1 × chloride, at a net charge of q, to Au(I), with no proton"], "method": {"solvent": "There are two models of the water, both inside a continuum. The fuller one gives each solute 12 explicit outer waters, beyond any that are bound to its centre. The other has no outer waters. The continuum has no hydrogen bonds, and hydrates small or highly charged ions too weakly, so without outer waters a reaction that neutralises charge is often too favourable by many powers of ten.", "structures": "The learned potential OrbMol-v2, with a cheap continuum and corrections from DFT, searched the number of bound waters, the donors, the protons' places, the shape and the conformation. The lowest forms were then relaxed in B3LYP-D4 by PySCF, in C-PCM water with SMD's radii, with def2-SVP on H to F, def2-TZVP on heavier atoms (less the main groups' f functions), and diffuse functions on N, chalcogens and halogens. They were ranked by their free energy in ωB97M-V, the main method, less 8 kJ/mol for each bound water, which is our estimate of its gain from outer waters. The lowest was given outer waters, as were any close second and any likely form with one or two more bound waters, which may last only among outer ones. The lowest of those was then taken, by that method and the potential's vibrations, or by DFT's own where those were in doubt. It's used in every method. The model with no outer waters uses the form from which that cluster was begun, which needn't be its own lowest. Except under its clusters, a species is described below as it is with no outer waters.", "outer_waters": "The learned potential searched about 250 arrangements of the outer waters on that form, and B3LYP-D4 relaxed the whole of the likeliest cluster in which the solute keeps its protons and ligands. Its vibrations are from one-sided differences of DFT's forces, less the potential's estimate of their anharmonic error. A solute X has the chemical potential of X(H₂O)₁₂, less that of (H₂O)₁₂ at a twelfth of the liquid's concentration. One minimum so stands for the liquid's many arrangements. Bound waters may come off as it relaxes, which leaves more than 12 outer ones, and those further ones are subtracted at water's own chemical potential. The solute's conformation isn't searched again among the waters, so it may keep an inner hydrogen bond that they would really open. A free ligand, or an ion with only water's ligands, usually has the mean of two or three independent searches. Any CCSD(T) value with outer waters is ωB97M-V's, plus what CCSD(T) changes in the reaction without them, in which each proton is for this counted as H₃O⁺ less H₂O. There is none if a species has another form among the waters.", "free_energies": "All methods share the terms for nuclear motion: a rigid rotor with B3LYP-D4's unscaled harmonic vibrations, from differences of its forces, with Grimme's free-rotor entropy for modes under about 100 cm⁻¹. Small imaginary wavenumbers, which waters' nearly free turns often give, count as real. The terms include the spin's multiplicity and the symmetry number, which for a complex and its clusters is that of its donors on the nearest ideal polyhedron, halved if it's chiral and its ligand isn't. A linear complex has the whole molecule's, if that is larger. Other forms, conformers and orbital degeneracy aren't counted. Solutes are at 1 mol/L, and water is the pure liquid.", "energies": "Final energies are single points by PySCF, in the def2-TZVPD basis with density fitting, in SMD's continuum of water at 25 °C, with SMD18's radii for Br and I and at least 2 Å for each metal. Elements past Kr have def2's scalar-relativistic core potentials, and there is no other relativity, no spin–orbit coupling and no counterpoise correction. The second continuum is C-PCM, with 1.2 times the van der Waals radii (1.32 Å for H, and at least 2.4 Å for metals) and no surface tensions. The values in a vacuum are on the same structures. There most ions with two or more negative charges don't bind their last electrons, which only the basis holds in. CCSD(T) is a composite estimate of its basis limit in a vacuum, with ωB97M-V's solvation energy added: Hartree–Fock in quadruple zeta, MP2's correlation extrapolated from triple and quadruple zeta (both by PySCF), and Psi4's DLPNO-CCSD(T) less its local MP2 in triple zeta, with its normal cut-offs, but for a tight one on pairs and looser ones on triples. The bases are jun-cc-pV(n+d)Z for H, B to F and Al to Cl, cc-pwCVnZ for the d block, and aug-cc-pwCVnZ less its highest diffuse shell for the heavier p block, with core potentials from Cu on. The d block's outer cores and the heavier p block's d shells are correlated, and other cores are frozen. On 14 small reactions of ours, the local approximation was 0.014 eV (0.6% of their mean size) from canonical CCSD(T) on average, and at most 0.04 eV (3%), and bound every complex a little too weakly.", "water": "With outer waters, a water molecule's chemical potential is the step from (H₂O)₁₂ to (H₂O)₁₃, by the means of about 16 searches of each. Without them, it's that of one molecule in the continuum, at 55.34 mol/L.", "protons": "With outer waters, the proton's chemical potential is calculated, as the step from (H₂O)₁₂ to H⁺(H₂O)₁₂. Without them it isn't calculated: its hydration free energy is −1112.5 kJ/mol, which Tissandier and colleagues derived from measurements (as given by Kelly, Cramer and Truhlar, J. Phys. Chem. B 111, 408).", "electrons": "The electron is at the standard hydrogen electrode, with H₂ gas at 1 bar calculated in the same method.", "properties": "Charges, spins and Wiberg's bond orders are of ωB97M-V's orbitals in SMD, in intrinsic atomic orbitals that are built on the free atoms' Hartree–Fock orbitals. The frontier levels are that calculation's too, where the lowest empty one is often a diffuse state, and the dipole is about the centre of mass.", "tests": "Of 464 species that were searched again with twice the starts, 13 came out over 14 kJ/mol lower with outer waters, which is 2.5 powers of ten in a constant, and 13 as much higher. The largest fall was 25 kJ/mol. Of 925 searches of outer waters on ions that had several, 1 ended over 25 kJ/mol above their middle one, or the lower of two. Such a stray is left out, but wouldn't be noticed in a complex with a ligand, which nearly always has only one. In 189 reactions with no outer waters, ωB97M-V/def2-QZVPPD was 2.9 kJ/mol from the main method on average (4.2% of their free energies' mean size). In 189 reactions with no outer waters, ωB97M-V by Psi4 was 0.9 kJ/mol from the main method on average (1.3% of their free energies' mean size).", "runs": "The runs below include those on rival forms, whose warnings needn't apply to the forms that are used."}, "results": [{"model": "with 12 outer waters", "equation": "[AuCl(OH)(H₂O)₂]⁺ + 2 e⁻ ⇌ [AuCl(OH)]⁻ + 2 H₂O", "known_error": "Against 76 potentials that were measured, or follow from measured constants, ωB97M-V's values with 12 outer waters were 0.20 V off on average (34% of their mean size), with a mean error of +0.12. The other methods' average misses were: PBE0-D3(BJ) 0.19, r²SCAN-D4 0.31, CCSD(T) 0.08 (on 12). Between like-charged cases that differ only in the ion or the ligand, the 104 changes were off by 35% of their measured mean size, and 96% of the 83 of 0.2 V or more had the right sign. Within one oxidation state, the 46 changes were off by 14% of their measured mean size, and 100% of the 35 of 0.2 V or more had the right sign. The check of ωB97M-V, whose marks were 0.3 V, 50% and 85%, was passed. For the 6 with this ligand, the mean error was +0.02, with a standard deviation of 0.19. Too few have this case's charges or this ion to give an error for those.", "scatter": "Independent searches of one solute's outer waters scatter by about 6 kJ/mol, which here is a standard deviation of about 0.04 in the value.", "standard potential against the hydrogen electrode, in V": {"ωB97M-V": 1.13, "PBE0-D3(BJ)": 1.17, "r²SCAN-D4": 0.93, "CCSD(T)": 1.11}, "agreement": "The 4 methods agree in sign, and span 0.24, or 21% of ωB97M-V's value. They share the structures and the model of the water, whose errors aren't in that spread."}, {"model": "with no outer waters", "equation": "[AuCl(OH)(H₂O)₂]⁺ + 2 e⁻ ⇌ [AuCl(OH)]⁻ + 2 H₂O", "known_error": "Against 76 potentials that were measured, or follow from measured constants, ωB97M-V's values with no outer waters were 0.47 V off on average (83% of their mean size), with a mean error of +0.43. The other methods' average misses were: PBE0-D3(BJ) 0.36, r²SCAN-D4 0.27, LC-ωPBE-D3(BJ) 0.44, CCSD(T) 0.29 (on 12). Between like-charged cases that differ only in the ion or the ligand, the 104 changes were off by 29% of their measured mean size, and 99% of the 83 of 0.2 V or more had the right sign. Within one oxidation state, the 46 changes were off by 18% of their measured mean size, and 100% of the 35 of 0.2 V or more had the right sign. The check of ωB97M-V, whose marks were 0.3 V, 50% and 85%, was missed. For the 6 with this ligand, the mean error was +0.51, with a standard deviation of 0.38. Too few have this case's charges or this ion to give an error for those.", "standard potential against the hydrogen electrode, in V": {"ωB97M-V": 1.53, "PBE0-D3(BJ)": 1.36, "r²SCAN-D4": 1.18, "LC-ωPBE-D3(BJ)": 1.33, "CCSD(T)": 1.41}, "agreement": "The 5 methods agree in sign, and span 0.35, or 23% of ωB97M-V's value. They share the structures and the model of the water, whose errors aren't in that spread.", "in_another_continuum": {"ωB97M-V in C-PCM": 1.68}}], "free_energy's_parts_kJ_per_mol, with H₂ as the reductant": {"ωB97M-V energy in a vacuum": 1983.6, "ωB97M-V SMD solvation": 47.1, "the protons' cited hydration": -2225.1, "B3LYP-D4 nuclear motion, with spin and symmetry": -100.7, "total with no outer waters": -295.1, "ωB97M-V change to the model with outer waters": 77.3, "total with 12 outer waters": -217.8}, "species": [{"species": "[AuCl(OH)(H₂O)₂]⁺", "spin": "singlet", "spins_tried": ["singlet"], "coordination_number": 4, "shape": "square planar", "opposite_each_other": ["Cl and H₂O", "H₂O and OH"], "bonds_to_the_centre": [{"donor": "Cl", "B3LYP-D4_lengths_Å": [2.271], "ωB97M-V_bond_orders": [0.6]}, {"donor": "OH", "B3LYP-D4_lengths_Å": [1.943], "ωB97M-V_bond_orders": [0.62]}, {"donor": "H₂O", "B3LYP-D4_lengths_Å": [2.081, 2.091], "ωB97M-V_bond_orders": [0.27, 0.26]}], "ωB97M-V_charges_e": {"Au": 1.4, "Cl": -0.42, "H₂O, on average": 0.23, "OH": -0.43}, "most_positive_proton": {"on": "O", "ωB97M-V_charge_e": 0.465, "B3LYP-D4_bond_length_Å": 0.977}, "ωB97M-V_levels_eV": {"highest filled": -11.157, "lowest empty": -2.06}, "ωB97M-V_dipole_D": 9.27, "ωB97M-V_SMD_solvation_energy_kJ_per_mol": -345.4, "CCSD_T1_diagnostic": 0.0157, "B3LYP-D4_zero_point_energy_kJ_per_mol": 172.8, "symmetry_number": 1, "searched": {"relaxations by the learned potential": 264, "constitutions ranked by DFT": 3, "forms that DFT began to relax": 6}, "B3LYP-D4_harmonic_wavenumbers_cm⁻¹": "38i 108 130 160 170 182 216 239 364 430 447 614 662 688 827 848 1052 1578 1593 3663 3672 3733 3736 3743", "B3LYP-D4_atoms_Å": "Au 0.000 0.000 0.000; Cl -1.194 1.891 0.398; O -1.658 -1.112 -0.586; O 1.657 0.881 0.502; O 1.120 -1.742 -0.294; H 2.075 -1.551 -0.381; H 1.452 1.789 0.789; H -2.288 -1.292 0.139; H -2.176 -0.708 -1.309; H 0.858 -2.212 -1.110", "its_clusters_with_outer_waters": [{"hydrogen_bonds_given_to_the_outer_waters": 5, "hydrogen_bonds_taken_from_them": 2, "ωB97M-V_charge_on_them_e": 0.43, "B3LYP-D4_bonds_to_the_centre_Å": {"Cl": [2.287], "OH": [1.967], "H₂O": [2.035, 2.05]}, "ωB97M-V_chemical_potential_less_that_with_no_outer_waters_kJ_per_mol": -45.5}], "the_first_cluster's_B3LYP-D4_atoms_Å": "Au 0.000 0.000 0.000; Cl -0.837 1.681 1.305; O -1.869 -0.787 -0.176; O 1.840 0.665 0.209; O 0.760 -1.523 -1.143; H 1.612 -1.272 -1.626; H 1.905 1.313 0.955; H -1.813 -1.786 0.121; H -2.238 -0.765 -1.116; H 0.122 -1.823 -1.890; O 3.081 1.617 -1.984; H 2.565 1.390 -1.167; H 2.506 2.203 -2.498; O -1.639 -3.183 0.600; H -0.732 -3.218 0.992; H -1.624 -3.735 -0.221; O -0.661 -2.293 -3.128; H -0.050 -2.061 -3.874; H -1.445 -1.701 -3.178; O 0.784 -3.090 1.887; H 1.590 -2.600 1.590; H 1.116 -3.913 2.275; O -1.839 -4.416 -1.817; H -1.591 -5.346 -2.033; H -1.311 -3.829 -2.400; O -1.229 -7.056 -2.336; H -0.376 -7.323 -1.957; H -1.149 -7.262 -3.280; O -2.943 -0.921 -2.563; H -3.561 -1.697 -2.468; H -3.465 -0.179 -2.906; O 1.272 -1.540 -4.872; H 1.932 -1.351 -4.164; H 1.675 -2.231 -5.420; O -4.282 -3.211 -2.119; H -4.773 -3.586 -2.865; H -3.467 -3.767 -2.037; O 2.833 -0.967 -2.646; H 3.660 -1.438 -2.462; H 3.025 0.001 -2.508; O 2.377 2.398 2.257; H 1.762 3.145 2.331; H 3.240 2.809 2.088; O 3.038 -1.642 1.148; H 3.478 -2.062 0.393; H 2.682 -0.793 0.789"}, {"species": "[AuCl(OH)]⁻", "spin": "singlet", "coordination_number": 2, "shape": "linear", "opposite_each_other": ["Cl and OH"], "bonds_to_the_centre": [{"donor": "Cl", "B3LYP-D4_lengths_Å": [2.313], "ωB97M-V_bond_orders": [0.44]}, {"donor": "OH", "B3LYP-D4_lengths_Å": [2.036], "ωB97M-V_bond_orders": [0.41]}], "ωB97M-V_charges_e": {"Au": 0.4, "Cl": -0.69, "OH": -0.71}, "most_positive_proton": {"on": "O", "ωB97M-V_charge_e": 0.377, "B3LYP-D4_bond_length_Å": 0.969}, "ωB97M-V_levels_eV": {"highest filled": -8.928, "lowest empty": 1.051}, "ωB97M-V_dipole_D": 1.91, "ωB97M-V_SMD_solvation_energy_kJ_per_mol": -236.7, "CCSD_T1_diagnostic": 0.015, "B3LYP-D4_zero_point_energy_kJ_per_mol": 34.0, "symmetry_number": 1, "searched": {"relaxations by the learned potential": 264, "constitutions ranked by DFT": 3, "forms that DFT began to relax": 6}, "B3LYP-D4_harmonic_wavenumbers_cm⁻¹": "136 138 315 497 812 3786", "B3LYP-D4_atoms_Å": "Au 0.000 0.000 0.000; Cl -0.316 -0.802 2.147; O 0.220 0.734 -1.886; H 1.078 0.421 -2.210", "its_clusters_with_outer_waters": [{"hydrogen_bonds_given_to_the_outer_waters": 1, "hydrogen_bonds_taken_from_them": 4, "ωB97M-V_charge_on_them_e": -0.23, "B3LYP-D4_bonds_to_the_centre_Å": {"Cl": [2.319], "OH": [2.034]}, "ωB97M-V_chemical_potential_less_that_with_no_outer_waters_kJ_per_mol": -0.4}], "the_first_cluster's_B3LYP-D4_atoms_Å": "Au 0.000 0.000 0.000; Cl -0.557 -1.763 1.401; O 0.361 1.591 -1.214; H 1.193 1.477 -1.719; O -1.076 2.924 2.448; H -1.052 3.227 1.500; H -1.467 3.662 2.940; O 0.455 1.381 -4.980; H 0.412 2.151 -5.568; H -0.322 1.465 -4.364; O 0.265 -1.108 -6.196; H -0.604 -1.143 -6.622; H 0.308 -0.209 -5.796; O -3.270 2.641 -1.446; H -2.710 2.212 -2.146; H -3.930 3.169 -1.919; O -0.967 3.657 -0.157; H -1.839 3.451 -0.555; H -0.370 2.965 -0.552; O -3.210 -1.728 -0.613; H -2.435 -1.867 -0.037; H -3.583 -0.852 -0.314; O -4.163 0.637 0.268; H -3.859 1.362 -0.326; H -3.622 0.719 1.090; O -1.493 1.412 -3.092; H -0.791 1.462 -2.371; H -1.769 0.462 -3.111; O -2.610 0.654 2.555; H -1.992 -0.071 2.349; H -2.050 1.471 2.536; O 2.488 1.271 -3.082; H 1.839 1.357 -3.820; H 3.055 2.053 -3.156; O -2.190 -1.253 -3.114; H -2.585 -1.452 -2.227; H -2.882 -1.476 -3.754; O -5.049 -3.766 -0.305; H -5.533 -3.583 0.514; H -4.401 -3.025 -0.382"}], "run_times": ["a search by a learned potential (OrbMol-v2, with a cheap continuum), with single points by B3LYP-D4 in C-PCM water in PySCF, 3 runs (3 to 10 atoms): 18 to 69 s each on 8 vCPUs (AMD EPYC).", "relaxation of the likeliest forms by B3LYP-D4 in C-PCM water, in PySCF, 4 runs (3 to 10 atoms): 17 to 333 s each on 4 vCPUs (AMD EPYC).", "a search by a learned potential (OrbMol-v2, with a cheap continuum), with single points and forces by B3LYP-D4 in C-PCM water in PySCF, 2 runs (7 to 10 atoms): 79 to 84 s each on 8 vCPUs (AMD EPYC).", "vibrations by B3LYP-D4 in C-PCM water, in PySCF, 4 runs (2 to 10 atoms): 5 to 280 s each on 4 vCPUs (AMD EPYC).", "def2-TZVPD single points in PySCF, in four functionals in SMD water, and in ωB97M-V also in C-PCM and a vacuum, 6 runs (2 to 10 atoms): 5 to 199 s each on 4 vCPUs (AMD EPYC).", "a search of outer waters by a learned potential (OrbMol-v2, with a cheap continuum), 2 runs (40 to 46 atoms): 593 to 692 s each on 32 vCPUs (AMD EPYC).", "relaxation with outer waters by B3LYP-D4 in C-PCM water, in PySCF, 2 runs (40 to 46 atoms): 515 to 571 s each on 16 vCPUs (AMD EPYC).", "vibrations with outer waters by B3LYP-D4 in C-PCM water, in PySCF, 3 runs (40 to 46 atoms): 999 to 1,145 s each on 32 vCPUs (Intel Xeon).", "def2-TZVPD single points in PySCF, in three functionals in SMD water (46 atoms): 1,036 s on 16 vCPUs (Intel Xeon).", "a search for forms with more bound waters by a learned potential (OrbMol-v2, with a cheap continuum), with single points by B3LYP-D4 in C-PCM water in PySCF (7 atoms): 23 s on 8 vCPUs (AMD EPYC).", "def2-TZVPD single points in PySCF, in three functionals in SMD water (40 atoms): 1,195 s on 8 vCPUs (AMD EPYC).", "relaxation by B3LYP-D4 in C-PCM water, in PySCF (2 atoms): 17 s on 4 vCPUs (AMD EPYC)."]}